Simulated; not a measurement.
{"formula": "CdC2H3PO3·H2O", "space_group": "Pmn2_1", "property": "lattice thermal conductivity", "of": {"temperature_K": 600}, "method": {"name": "the phonons' Boltzmann equation with three-phonon, four-phonon and isotope scattering, and wave-like tunnelling between branches, on forces from r²SCAN+rVV10", "program": "The DFT code, phono3py 4.13 and FourPhonon 1.3, with our own scripts for the force constants", "known_error": "In our tests near 300 K, some in PBEsol, crystals that were too anharmonic for this method or had imaginary modes came out at 0.3 to 4 times the measured value."}, "notes": ["An element's sites are numbered in the order in which the structure lists them.", "Wavevectors q are in the reciprocal axes of the conventional cell.", "The remaining notes are on the crystal's structure and ground state.", "The gap in r²SCAN+rVV10 is typically 20 to 30% too narrow, by our tests."], "caution": "Some of these results are doubtful; see the notes after them.", "structure": {"cell": {"a": 5.8, "b": 8.842, "c": 5.05}, "sites": [["Cd", "2a", 0, 0.039, 0], ["H", "2a", 0, 0.407, 0.2966], ["H", "2a", 0, 0.5965, 0.1406], ["H", "2a", 0, 0.5283, 0.7352], ["H", "4b", 0.1333, 0.2013, 0.5482], ["C", "2a", 0, 0.5289, 0.3195], ["C", "2a", 0, 0.5958, 0.5556], ["P", "2a", 0, 0.7972, 0.5768], ["O", "2a", 0, 0.2094, 0.6662], ["O", "2a", 0, 0.8567, 0.2966], ["O", "4b", 0.2129, 0.8517, 0.7371]], "relaxed_in": "r²SCAN+rVV10", "starting_structure": "a measured one from the Crystallography Open Database"}, "values": {"conductivity_W_per_m_K": null}, "ground_state": {"method": "r²SCAN+rVV10", "program": "dft", "energy_above_hull_meV_per_atom": 140, "magnetic_order": "none"}, "notes_on_the_results": {"notes": ["The conductivity isn't settled, since at 600 K the calculated widths of its phonons are on average 68.4% of their frequencies, counting none as over 100%, and we trust this perturbation theory only up to 8%. Without four-phonon scattering, whose calculated rates are unsure once they are so high, the mean width would be 9.8%. The fitted force constants give no imaginary phonon.", "Much of the heat would pass by tunnelling between modes, which this method overestimates in a crystal of weakly bound layers, chains or molecules. The solution itself came to 2.42 W/(m K), as a mean over directions. That and the figures below may be far off, and count as no values. In our tests, crystals that were too anharmonic mostly came out at 0.4 to 0.9 times their measured conductivities, but CuI at 4 times. The force constants were fitted to the forces in 70 randomly displaced supercells, with Born charges found by perturbation theory with r²SCAN.", "By direction, the solution came to 1.69 W/(m K) along a, 2.11 along b and 3.46 along c. The lowest isn't settled, since much of it is tunnelling between modes, which this method overestimates across weakly bound layers or chains.", "The heat capacity is 2.95 MJ/(m³ K). In displacements as large as classical thermal motion's, the cubic forces are 22% of the harmonic ones. The strongest bonds set that figure, which says little of a loosely held atom. Over all the modes, most of which carry little heat, the phonons' widths are on average 68.4% of their frequencies, and would be 9.8% without four-phonon scattering. Four-phonon collisions make 52% of the scattering of those that carry the heat.", "Half of the heat is carried by phonons below 45 cm⁻¹, and nine tenths below 137, in a spectrum that reaches 3533 and whose widest gap runs from 1644 to 3139. Half is carried by free paths of over 2.8 nm, in modes that hold 0.24% of the heat capacity. Half is carried by phonons that are faster than 2.4 km/s, and half by those that live longer than 1.3 ps. These medians follow whichever modes still carry the heat, so more scattering can raise them.", "By frequency, in steps of 100 cm⁻¹ from zero, the shares of the heat are 85, 7, 1, 1, 0, 1, 0, 0, 0 and 1%, with 4% above 1000. By branch, counted from the lowest at each wavevector, the first 6 carry 6, 39, 37, 1, 1 and 1%, and the other 72 together 16%.", "These are the 8 modes with the largest shares of the heat on this mesh of 245 wavevectors, each with its number of equivalent wavevectors, its frequency, speed and lifetime, and their joint share: branch 3 at q = (0, 0, 1/7), ×2, 45 cm⁻¹, 4.3 km/s, 1.8 ps, 8.3%; branch 3 at q = (0, 1/5, 1/7), ×4, 47 cm⁻¹, 4.0 km/s, 1.3 ps, 8.3%; branch 3 at q = (1/7, 1/5, 0), ×4, 37 cm⁻¹, 3.7 km/s, 1.6 ps, 8.0%; branch 2 at q = (0, 0, 1/7), ×2, 19 cm⁻¹, 2.3 km/s, 5.0 ps, 6.8%; branch 2 at q = (0, 1/5, 1/7), ×4, 26 cm⁻¹, 2.0 km/s, 3.6 ps, 5.8%; branch 2 at q = (1/7, 0, 1/7), ×4, 35 cm⁻¹, 2.6 km/s, 2.0 ps, 5.3%; branch 2 at q = (1/7, 1/5, 1/7), ×8, 37 cm⁻¹, 2.6 km/s, 1.1 ps, 4.8%; branch 3 at q = (1/7, 2/5, 0), ×4, 40 cm⁻¹, 3.4 km/s, 0.85 ps, 2.7%. The modes nearest Γ also stand for the longer waves that the mesh misses, so their shares, and those of the lowest frequencies, depend on the mesh. The four-phonon rates are sampled at random, so the lifetime and share of a mode that is scattered mostly that way can be far off.", "It would be 17% higher without four-phonon scattering, the same with one isotope of each element, and the same by relaxation times, which treat every collision as resisting the flow. Tunnelling between modes gives 95% of it, or 2.3 W/(m K), which is left out of the shares of the heat above. In grains of 100 nm, whose walls scatter every phonon, it is 2.41 W/(m K), or 100% as much. That includes 2.3 W/(m K) of tunnelling, which was calculated again with the walls' scattering added to the modes' widths. Of the heat in those grains, tunnelling aside, half is carried below 45 cm⁻¹ and nine tenths below 144, and the lowest three branches carry 81%. Tunnelling isn't calculated again for the mean values without four-phonon scattering and with one isotope of each element, but is held at 2.3 W/(m K).", "By the fitted force constants, the lowest optical mode at Γ is 65 cm⁻¹, moving the atoms mostly along a, with 56% of its kinetic energy on Cd, 23% on O (10% on O2 and 10% on O3) and 12% on C; and the lowest mode of the waves that double the cell, at q = (0, 1/2, 0), is 20 cm⁻¹, moving the atoms mostly along a, with 56% of its kinetic energy on Cd, 27% on O (16% on O3) and 12% on P. Under 40 cm⁻¹ the fit can be off by tens of cm⁻¹, and can hide a weak instability. A mode can be low because its atoms are heavy, so these shares needn't show which atom is held most loosely.", "At 600 K its phonons are strongly damped. Heat then also shifts their frequencies, which is left out, and can change the value by a third or more. The widths and the four-phonon share may be too high, and the conductivity too low, since the crystal has stiff bonds, with phonons up to 3533 cm⁻¹, and where such bonds swing, as in a molecular ion, this method can overstate four-phonon scattering. Hydrogen's zero-point motion is large, and its effect on the force constants is left out. In our test, r²SCAN gave LiH 1.5 times its measured conductivity, and NaH 3 times a pressed pellet's.", "In its harmonic spectrum, by frozen waves, a mode at Γ or on the zone's boundary is too soft, beside the calculation's noise, to be sure of its frequency or that it's real.", "The remaining notes are on the crystal's structure and ground state.", "The crystal's relaxation moved far from the starting structure.", "Its volume ends 10% smaller and its cell's b ends 10% shorter than in the measured structure from which it began. The calculation leaves out thermal and zero-point expansion."]}, "run_times": {"this_property": ["Drawing of randomly displaced supercells: 3 s on 4 vCPUs (AMD EPYC).", "r²SCAN+rVV10 single point, 74 runs: from 5 s (104 atoms, 4 k-points) to 16 s (130 atoms, 6 k-points) on 16 vCPUs (AMD EPYC), summing to 14 min.", "r²SCAN DFPT permittivity and Born charges with their ground state (26 atoms, 36 k-points, further k-points of its own for the field's response): 10 s on 16 vCPUs (AMD EPYC).", "phono3py and FourPhonon, phonon Boltzmann transport with three-phonon scattering and randomly sampled four-phonon processes, after a fit of force constants to given forces (26 atoms, 245 three-phonon q-points): 7.3 min on 16 vCPUs (AMD EPYC).", "Together these used 5.8 vCPU-hours."]}}